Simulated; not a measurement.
{"property": "core-level binding energies and their shifts (XPS)", "surface": "Ru(0001), with a quarter layer of O in hcp hollows (2×2)", "species": "NEt3 (triethylamine), adsorbed whole. 1 of its H is bonded to 1 Ru of the surface.", "structure_from": "r²SCAN+rVV10 in our DFT code relaxed it, after a search with a learned potential. It's the lowest structure found in which the adsorbate stays whole, and its reactions, which may lead lower, weren't searched for. In that functional it lies at -1.23 eV from the clean slab and the free adsorbate.", "series": ["Core levels after adsorption of NEt3 on metals with adsorbed O, changing the metal, with its usual cover of O", "Core levels after adsorption of NEt3 on the metals, nitrides and oxides that meet in selective deposition, changing the surface", "Core levels after adsorption of NEt3 on Ru(0001), changing how the surface is ended"], "slab": "The slab was cut from the bulk crystal, with 4 atomic layers. The lowest 2 are held at the bulk's places. Here its cell has 64 Ru, 4 O, 6 C, N and 15 H in all, on 1.01 nm², which makes 0.99 of the added species per nm².", "definition": "A binding energy is the energy that takes one electron out of that atom's core shell, with the other electrons relaxed and the nuclei held, as in the main line of an X-ray photoelectron spectrum (XPS). It counts from the Fermi level. For a shift from a gas, the clean face's work function is added. A shift is this line less the other, so that a positive one is a higher binding energy. Its initial-state part is the change in the depth of the shell's Kohn–Sham level without a hole, and its final-state part is the rest, which is negative where the hole is better screened. Satellites, multiplets and vibrations are left out.", "method": "Plane-wave PAW DFT in VASP 6.6.1, in r²SCAN, RPBE and PBEsol, all on that one structure, with a cutoff of 450 eV, real-space projectors, Gaussian smearing of 0.15 eV, a shifted 3×3 mesh, and the Coulomb kernel cut off across the vacuum. The PAW files are Ru, O, C, N_GW and H. Each energy is the difference of two self-consistent total energies, with and without the hole (ΔSCF). The hole is spherical and has no spin, and the rest of the core is frozen. The runs have no spin. The electron goes to the Fermi level. Our own classical correction, for a charge and its mirror image with the calculated dipole, takes out the repulsion of the hole's periodic images. Charges are Bader's, from critic2, and count the hole's own. They're only a rough guide to a shift, since a hole makes its atom's basin swell, and the border between two atoms of one element moves easily. So a species' gain of Bader electrons overstates what the hole draws from the slab, most of all where its atom is bonded to the surface. A bond here is a distance within about 0.4 Å of the sum of two covalent radii.", "scale": "The calculation gives only differences, so each functional is made to match one measured line of each element, which no shift depends on: N 1s at 405.52 eV in NH3 gas (as given by Jana and Herbert, 2023); C 1s at 290.84 eV in CH4 gas (as given by Wang and Chong, 2025); Ru 3d5/2 at 280 eV from the Fermi level in ruthenium (as given by the X-Ray Data Booklet).", "known_errors": "Our lab check was on faces of metals, clean and with atoms or small molecules. r²SCAN missed 19 measured shifts of the substrate's own top atoms by 0.07 eV on average, or 20% of their mean size (RPBE by 0.06 eV and PBEsol by 0.06 eV), and by 0.1 at most, and had the right sign in 15 of the 15 of 0.2 eV or more. It missed 34 binding energies by 0.20 eV on average, or 0.05% (RPBE by 0.26 eV and PBEsol by 0.27 eV), and by 0.7 at most. In a change of those from one species or surface to another it missed by 0.29 eV, or 23% of the changes' mean size. That met our own marks. It had no case like this one, with such a species on this sort of substrate, so these values' errors may be larger. On the molecules by which we chose the PAW files, r²SCAN's shifts differed on average from those of all-electron PySCF, whose whole core relaxes, by 0.04 eV for N (1%; 8 molecules; 0.02 eV in the final-state part alone), 0.05 eV for C (1%; 10 molecules; 0.03 eV in the final-state part alone) and 0.34 eV for Ru (5%; 3 molecules; 0.07 eV in the final-state part alone). In tests on Al, Cu or Ru, a line moved by 0.02 eV on average and 0.07 at most with the holes twice as far apart, at the same coverage (6 holes, in PBEsol); by 0.01 eV on average and 0.02 at most with a finer k-mesh (6 holes, in PBEsol); by 0.04 eV on average and 0.14 at most with a cutoff of 600 eV and exact projectors (6 holes, in r²SCAN). At the top of a tall species the holes' distance moved one by 0.11 eV. No thicker slab of a metal was tested. No shift of a surface species from a free molecule was checked against measurements, and such a one also has the error of the face's vacuum level. The lines are for this coverage, and include the field of the species in the other cells. In three PBEsol tests outside metals, a quarter of the coverage moved a line by 0.14 to 0.37 eV, or 14 to 27% of the species' change to the vacuum level. A line also depends on its structure: bonds 0.02 Å shorter moved one molecule's Hf 4f by 0.22 eV.", "substrate": {"about": "Its own lines are of a hole in a supercell of 96 atoms of the bulk crystal, at the slab's calculated lattice. The scales' crystals have lattices of their own, so even a pure metal's line can differ a little from the one that sets its scale.", "binding_energy_eV": {"Ru 3d5/2": {"r²SCAN": 279.99, "RPBE": 280.0, "PBEsol": 279.99}}, "clean_face's_work_function_eV": {"r²SCAN": 5.21, "RPBE": 5.02, "PBEsol": 5.3}, "work_function_with_the_species_in_r²SCAN_eV": 4.2}, "lines": [{"line": "N 1s", "atom": "N1", "which_is": "N in NEt3, bonded to 3 C", "atoms_like_it_with_itself": 1, "bond_lengths_ang": {"C": [1.41, 1.45, 1.46]}, "height_over_the_clean_face's_outermost_heavy_atom_ang": 2.6, "binding_energy_eV": {"r²SCAN": 398.67, "RPBE": 398.73, "PBEsol": 398.79}, "shifts": [{"from": "free NEt3's N bonded to 3 C", "eV": {"r²SCAN": -0.29, "RPBE": -0.4, "PBEsol": -0.25}, "initial-state_part_in_r²SCAN_eV": 2.1, "final-state_part_in_r²SCAN_eV": -2.39}], "in_r²SCAN": {"bader_charge_without_and_with_the_hole_e": [-1.18, -1.17], "species'_gain_of_bader_electrons_with_the_hole": 0.44, "correction_for_the_hole's_images_already_included_eV": -0.11}}, {"line": "C 1s", "atom": "C2", "which_is": "C in NEt3, bonded to 2 H, N and C", "atoms_like_it_with_itself": 2, "bond_lengths_ang": {"H": [1.09, 1.11], "N": [1.46], "C": [1.51]}, "height_over_the_clean_face's_outermost_heavy_atom_ang": 2.6, "binding_energy_eV": {"r²SCAN": 285.36, "RPBE": 285.41, "PBEsol": 285.36}, "shifts": [{"from": "free NEt3's C bonded to 2 H, N and C", "eV": {"r²SCAN": -0.48, "RPBE": -0.55, "PBEsol": -0.43}, "initial-state_part_in_r²SCAN_eV": 1.37, "final-state_part_in_r²SCAN_eV": -1.85}], "in_r²SCAN": {"bader_charge_without_and_with_the_hole_e": [0.32, -0.73], "species'_gain_of_bader_electrons_with_the_hole": 0.4, "correction_for_the_hole's_images_already_included_eV": -0.15}}, {"line": "C 1s", "atom": "C3", "which_is": "C in NEt3, bonded to 2 H, N and C", "atoms_like_it_with_itself": 1, "bond_lengths_ang": {"H": [1.09, 1.19], "N": [1.41], "C": [1.51]}, "height_over_the_clean_face's_outermost_heavy_atom_ang": 1.9, "binding_energy_eV": {"r²SCAN": 285.17, "RPBE": 285.14, "PBEsol": 285.14}, "shifts": [{"from": "free NEt3's C bonded to 2 H, N and C", "eV": {"r²SCAN": -0.67, "RPBE": -0.82, "PBEsol": -0.65}, "initial-state_part_in_r²SCAN_eV": 1.93, "final-state_part_in_r²SCAN_eV": -2.6}], "in_r²SCAN": {"bader_charge_without_and_with_the_hole_e": [0.44, -0.71], "species'_gain_of_bader_electrons_with_the_hole": 0.51, "correction_for_the_hole's_images_already_included_eV": -0.04}}, {"line": "C 1s", "atom": "C4", "which_is": "C in NEt3, bonded to 3 H and C", "atoms_like_it_with_itself": 3, "bond_lengths_ang": {"H": [1.09, 1.09, 1.09], "C": [1.51]}, "height_over_the_clean_face's_outermost_heavy_atom_ang": 3.2, "doubt": "With a hole in every cell the work function is under 2 eV, so the species probably draws too many electrons. In one such test, putting the holes twice as far apart cut those by 30%, and the line by 0.11 eV.", "binding_energy_eV": {"r²SCAN": 284.96, "RPBE": 285.11, "PBEsol": 284.96}, "shifts": [{"from": "free NEt3's C bonded to 3 H and C", "eV": {"r²SCAN": -0.19, "RPBE": -0.2, "PBEsol": -0.13}, "initial-state_part_in_r²SCAN_eV": 1.21, "final-state_part_in_r²SCAN_eV": -1.4}], "in_r²SCAN": {"bader_charge_without_and_with_the_hole_e": [0.04, -1.11], "species'_gain_of_bader_electrons_with_the_hole": 0.35, "range_of_the_like_atoms'_initial-state_shifts_from_this_one_eV": [-0.06, 0.05], "correction_for_the_hole's_images_already_included_eV": -0.27}}, {"line": "Ru 3d5/2", "atom": "Ru5", "which_is": "surface Ru bonded to H and 9 Ru", "atoms_like_it_with_itself": 1, "bond_lengths_ang": {"H": [1.96], "Ru": "2.57 to 2.72"}, "height_over_the_clean_face's_outermost_heavy_atom_ang": -1.2, "binding_energy_eV": {"r²SCAN": 279.54, "RPBE": 279.56, "PBEsol": 279.59}, "shifts": [{"from": "the substrate's own line", "eV": {"r²SCAN": -0.45, "RPBE": -0.43, "PBEsol": -0.4}, "initial-state_part_in_r²SCAN_eV": -0.42, "final-state_part_in_r²SCAN_eV": -0.03}], "in_r²SCAN": {"bader_charge_without_and_with_the_hole_e": [-0.01, -0.29], "correction_for_the_hole's_images_already_included_eV": 0.0}}], "agreement_of_the_functionals": {"shifts_whose_sign_they_agree_on": 5, "shifts_whose_sign_they_disagree_on": 0, "their_mean_span": "0.11 eV, or 27% of the shifts' mean size"}, "clean_face's_top_atoms'_binding_energies_in_r²SCAN_eV": ["Ru bonded to O and 9 Ru, 1.1 Å deep: 280.10", "Ru bonded to 9 Ru, 1.2 Å deep: 279.49", "Ru bonded to 12 Ru, 3.2 Å deep: 280.20"], "structure": {"about": "In Å, with z along the outward normal. The atoms with lines are numbered, and the rest of the species and the slab's nearest atoms follow.", "cell_ang": [[10.788, 0.0, 0.0], [-5.394, 9.343, 0.0], [0.0, 0.0, 22.0]], "atoms": ["N1 0.00 0.00 0.00", "C2 -0.02 -1.46 0.08", "C3 -1.12 0.53 -0.68", "C4 1.23 -2.10 0.66", "Ru5 -0.98 0.08 -3.77", "C -2.48 0.13 -0.16", "C 1.25 0.66 -0.31", "C 1.32 2.11 0.12", "H -2.70 -0.93 -0.29", "H -3.25 0.69 -0.70", "H -2.55 0.38 0.90", "H -1.07 0.15 -1.81", "H -1.03 1.61 -0.77", "H -0.20 -1.87 -0.93", "H -0.88 -1.74 0.69", "H 2.08 -2.01 -0.01", "H 1.04 -3.16 0.80", "H 1.49 -1.67 1.63", "H 1.43 0.62 -1.42", "H 2.06 0.10 0.15", "H 2.32 2.50 -0.10", "H 1.13 2.21 1.19", "H 0.61 2.74 -0.42", "Ru 1.73 0.16 -3.70", "O -0.97 3.19 -2.56", "O 1.75 -1.52 -2.58", "O -3.67 -1.49 -2.57", "Ru -0.97 -1.51 -5.79", "Ru -2.35 0.87 -5.80", "Ru 0.40 0.86 -5.79", "Ru -3.68 0.16 -3.71", "Ru -2.40 2.37 -3.71", "Ru -2.24 -2.32 -3.70", "Ru 0.46 2.38 -3.72", "Ru 0.30 -2.32 -3.70", "Ru 3.00 2.37 -3.71", "O 4.43 3.18 -2.56"]}, "run_times": ["the ground state of a slab in VASP, in PBEsol and then RPBE and then r²SCAN (90 atoms): 1,954 s on 16 vCPUs (AMD EPYC).", "a core hole of a slab in VASP, in PBEsol and then RPBE and then r²SCAN, 5 runs (90 atoms): 1,368 to 2,619 s each on 16 vCPUs (AMD EPYC, Intel Xeon)."]}